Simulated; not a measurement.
{"film": "amorphous In–Ga–Sn oxide (In:Ga:Sn = 4:1:1)", "defect": "a proton", "series": "Protons in whole cells of amorphous oxides, from film to film", "method": "Plane-wave PAW DFT in our DFT code, at the one k-point (¼, ¼, ¼) and at the film's own fixed lattice. r²SCAN found the structures, with the middle of a smooth cutoff at 330 eV in the searches and then at 540 eV. HSE06, DD-PBE0 and HISS are single points at those structures, at 510 eV. DD-PBE0 has 1/ε∞ = 0.254 of exact exchange, by the film's calculated ε∞, and HISS is a double range-separated hybrid. An even number of electrons was relaxed without spin, and then tested for a lower magnetic state in r²SCAN, but not in the hybrids. \"HSE06, relaxed\" has each structure converged again in HSE06. The search alone was at the k-point (½, ½, ½). A site is named by the metals about its O in the perfect film. The proton was relaxed from three starts on every O, and from more on the lower ones, with no anneal of the film. The hydride was relaxed in holes throughout the cell, and again about the lowest. A minimum or a hop wasn't kept if its atoms that move over 0.5 Å are 20 or more, and form a chain across the cell, and so join their own images. A glass can relax for good when it's disturbed. So at low or limiting minima the defect was undone and the film relaxed, and any gain of over 0.05 eV was added back there, and at each minimum that is nearer to that film than to the first. That test can miss a gain, so a low site may still owe some of its depth to one. It can also find a gain that a form hadn't taken, which puts that form too high. At −1, H was also searched throughout the cell as a hydroxyl beside two electrons that metals trap, mostly by drawing two metals together as the O between them made way, or by making room for a lone pair on any Sn, Sb or Ge. That search was at (¼, ¼, ¼), and passed over any form whose undoing left the glass itself lower. Each such form has its own correction for images. It had no hops, so how fast it arises is unknown. The table's energies are r²SCAN single points at 540 eV on the search's structures. An O's lowest minimum may also be one that the search for hops came upon, and the low sites were searched hardest. The cell's lowest were relaxed again at 540 eV. A formation energy has the Fermi level at the same method's conduction edge, with the atoms at rest, counts O from ½O₂ and H from ½H₂, and has Kumagai and Oba's correction for a charge's images, as the mean over the cell's converged structures at that charge. The level is the Fermi level at which the lowest forms that were found at the two charges tie, wherever they lie in the cell. It's counted from that edge, so one in the gap is negative. Lengths, charges and harmonic wavenumbers are r²SCAN's. A metal counts as bonded to O and to H within 2.65 and 2.45 Å for In, 2.35 and 2.2 Å for Ga and 2.6 and 2.35 Å for Sn. A bond to O is broken or made if it passes that by 0.15 Å on both sides.", "film's_making": "The film is modelled by 6 cubic and periodic cells of 155 atoms, with no surface and no hydrogen of their own. They're fully oxidised (In at +3, Ga at +3, Sn at +4), so no cation dopes them, and they have no carriers. A learned potential cooled each from a melt, at 30 K/ps from 1,900 to 700 K, at no pressure. Its cations began mixed at random, and cells so small can't show whether they would separate. r²SCAN relaxed the cells to zero pressure, though a cube keeps a shear stress, mostly of 1 to 2 GPa, and aged them: it put a vacancy (neutral, and +2) or a proton at each O, or a hydride beside each metal atom, relaxed, undid that and relaxed again, and kept forms that were over 0.04 eV lower with no O–O or metal–metal bond. A wider search can still find lower ones. A sputtered or ALD film isn't made so, and its structure may differ.", "known_errors": "The following tests are of the same methods in amorphous In–Ga–Zn oxides, and not in this film. In six cells of different compositions, r²SCAN's search for the proton went on with more starts at every O and about 70% more hops, which lowered the lowest site in one, by 0.06 eV. An anneal by a learned potential, of 32 ps at up to 900 K, then led to a deeper site in two, by 0.12 and 0.18 eV (9 and 15% of the long-range barrier), or in all six, by up to 0.5, if changes that span the cell count. None of those cells was of lowered density. Some of a site's depth in a hybrid may be a gain of the film's that r²SCAN lacks. The remaining tests were of defects at single sites in such films. Forms in five compositions were relaxed again in cells eight times as large, in r²SCAN at the lower cutoff and with no new search. Some bare vacancies then gave their electrons to the band, and fell by 0.4 to 1.5 eV (30% of r²SCAN's gap or more), so the small cell can hold forms that a film wouldn't. They were all three neutral ones whose filled level lay within 0.3 eV of the conduction edge, three of 13 from there to 0.7, and seven of nine at +1 within 0.6, but none of 13 deeper forms. With electrons kept at the defect, 39 levels moved by 0.05 eV (root mean square; 4% of that gap), and 81 formation energies by 0.06, but 20 others, in which more than five atoms move over 0.5 Å, by 0.18 (15%). At the same structures, 16 r²SCAN levels differed in VASP by 0.04 eV, and 40 formation energies by 0.07 (root mean squares; 3 and 5% of the gap). From each method's conduction edge, 29 levels lay on average 0.57 eV higher in r²SCAN than in the RPA with G₀W₀'s edge, and 0.40 higher in HSE06 (19 and 14% of G₀W₀'s gap). DD-PBE0's and HISS's differed from the RPA's by 2 and 5% of it (root mean squares), though their gaps are 17% wider. Those tests were made before the hydroxyl was searched at −1. With about twice the starts its energy stayed within 0.05 eV at 17 of 24 sites, fell at six, by up to 0.3 eV (about 25% of r²SCAN's gap), and rose at one, by 0.4. A site then also starts from the whole cell's other minima, which lowered about one in eight, by a median of 0.3 eV and up to 1.2. Others may be missed by as much. In cells eight times as large, 20 forms with two electrons trapped beside one H were relaxed again too. Five of the nine whose filled level lay over r²SCAN's conduction edge or within 0.3 eV of it gave them to the band, but none of 11 deeper ones. With their electrons kept, their levels moved by 0.05 eV (root mean square; 3% of r²SCAN's gap). With the hydroxyl, 13 r²SCAN levels differed in VASP by 0.02 eV (2% of the gap), and 11 lay on average 0.57 eV over the RPA's, HSE06's 0.36 over, DD-PBE0's 0.04 under and HISS's 0.06 over (19, 12, 1 and 2% of G₀W₀'s gap). The correction for images puts its whole charge at the H, which by a model of two point charges lowers its level by about 0.02 eV.", "lab_check": "Nothing that this method gives for defects in this film has been checked against measurements. Against six measured amorphous oxides with Sn or Mg, HSE06's gaps were on average 31% too narrow, and HISS's and DD-PBE0's 12 and 15% off (root mean squares). What follows is of the same method in oxides of In, Ga and Zn alone. We found no measured thermodynamic level or formation energy of this defect in an amorphous film, so those and their trends with composition are unchecked. r²SCAN and HSE06 make H a shallow donor in crystalline ZnO, In₂O₃ and β-Ga₂O₃, as H or muonium is observed to be, while DD-PBE0 and HISS put its (+1/−1) level 0.3 eV under β-Ga₂O₃'s conduction edge. In dense amorphous InGaZnO₄ each method makes the lowest H⁺ stabler than the lowest H⁻ up to the conduction edge, in all eight cells, and in HSE06 no neutral atom was stable at any of 58 sites, as measured carriers and muons imply. A hydroxyl beside two trapped electrons, which was searched after that check, is stabler than the cell's lowest H⁺ at the edge in one of them in DD-PBE0 and HISS, and in none in r²SCAN or HSE06. With no bar set, H⁻'s filled level there (at the 50 or so sites where it stood out from the valence band) was on average 27% shallower in HSE06 than a measured state that grows with H but may be OH's, and 3 to 6% deeper in HISS and DD-PBE0. Five of hydrogen's harmonic wavenumbers in crystalline ZnO and In₂O₃ were 5.3% from measured ones in r²SCAN (root mean square, with the stretches' anharmonicity taken out), which just misses our bar of 5%. HSE06's gap of amorphous InGaZnO₄ is 21% under measured ones, and DD-PBE0's and HISS's are 8 to 9% over.", "cell": {"name": "cell 2", "atoms": "In40 Ga10 Sn10 O95", "side_Å": 12.74, "film's_density_g/cm³": 6.61, "defects_per_cm³": "5e+20"}, "table_in_r²SCAN": {"columns": "the O and its metals; and at its lowest minimum, H's distances to that O and to the next in Å, the furthest move of an atom of the film in Å, and the energy. Energies are in eV, over the table's lowest.", "rows": ["60 In4 1.005 1.72 1.3 0.27", "61 GaSn2 0.984 1.98 0.7 1.29", "62 In4 1.018 1.47 1.6 0.83", "63 In3Ga 1.008 1.61 0.7 1.60", "64 InGa2 0.977 2.02 0.2 0.74", "65 In3Ga 1.016 1.61 0.5 1.54", "66 In2Sn 0.969 2.43 1.1 0.59", "67 In3 0.978 2.09 0.3 0.00", "68 In4 0.988 1.82 0.5 1.35", "69 In2Ga 1.004 1.74 0.3 0.74", "70 In2GaSn 1.032 1.43 0.5 0.34", "71 In3 1.049 1.50 1.2 0.76", "72 In3Sn 0.993 1.80 0.5 0.86", "73 In3Sn 0.987 1.97 0.4 1.47", "74 In2Ga 0.976 2.54 1.2 0.39", "75 In2Ga 0.992 1.71 0.5 0.95", "76 In3 0.981 1.98 0.2 0.55", "77 In4 0.966 2.06 0.9 1.11", "78 In3Sn 0.992 1.86 0.3 1.07", "79 In2Sn 1.014 1.59 0.4 0.57", "80 In2Sn 1.000 1.63 0.6 1.06", "81 In3Ga 1.031 1.55 0.8 1.22", "82 In2Ga 0.972 2.21 0.8 0.84", "83 InGaSn 0.973 2.50 0.2 1.16", "84 In2GaSn 0.984 1.75 1.3 1.03", "85 In2Sn 1.045 1.48 0.5 1.03", "86 In2GaSn 1.023 1.52 1.2 0.60", "87 In4 0.994 1.73 1.4 0.48", "88 In3Sn 0.976 2.05 0.8 1.21", "89 In4 0.982 1.99 1.2 0.62", "90 InGa2 1.019 1.48 0.8 0.42", "91 InGaSn 0.986 1.78 0.3 1.52", "92 InGaSn 0.993 1.87 0.4 0.78", "93 In3Sn 1.027 1.45 0.4 0.90", "94 In3Sn 1.028 1.54 0.7 1.66", "95 In3 0.976 2.19 0.3 1.00", "96 In2Ga 1.008 1.70 0.3 1.26", "97 In2Ga 0.971 2.49 0.2 1.10", "98 GaSn 0.972 2.59 0.3 0.42", "99 In3 1.004 1.60 0.4 0.49", "100 InGa2Sn 0.976 2.31 0.5 1.11", "101 GaSn2 1.036 1.43 0.3 0.72", "102 In3Ga 0.979 1.70 0.8 0.46", "103 In2Ga 0.974 2.39 1.0 0.46", "104 In2GaSn 0.993 1.64 0.5 1.26", "105 In3Sn 0.998 1.72 0.5 1.09", "106 In3 1.005 1.75 1.4 0.33", "107 In3Sn 1.002 1.72 0.5 1.36", "108 In4 1.001 1.66 1.1 1.27", "109 In4 0.986 1.79 0.6 1.17", "111 InGaSn 0.992 1.83 0.4 1.04", "112 In2Ga 0.974 2.55 0.3 0.67", "113 In3 1.000 1.60 0.6 0.15", "114 In3 0.976 2.09 0.3 1.15", "115 InGaSn 1.010 1.64 0.3 0.73", "116 In2GaSn 0.998 1.58 0.8 0.73", "117 In4 0.971 2.41 0.8 1.01", "118 In4 0.988 2.00 0.6 1.18", "119 In4 0.969 2.53 0.4 1.53", "121 InGaSn 1.001 1.55 1.1 0.81", "122 In2Ga 0.995 1.84 0.8 0.13", "123 In2Sn2 0.985 1.81 1.1 0.60", "124 In3Sn 0.968 2.18 1.5 1.03", "125 In2GaSn 1.021 1.56 0.5 1.24", "126 In2Sn2 0.985 1.83 0.5 1.38", "127 InSn2 0.988 1.72 0.7 1.21", "128 In2Sn 1.003 1.60 0.3 0.55", "129 In2Sn 0.994 1.64 1.1 0.88", "130 In3 0.975 1.85 1.0 0.42", "131 In2Ga 0.967 2.35 0.3 0.96", "132 In4 0.996 1.73 0.3 1.91", "133 InSn2 1.007 1.66 1.1 0.79", "134 In3 0.969 2.20 0.2 1.21", "135 In3 0.966 2.30 0.2 0.65", "136 InGaSn 0.969 2.43 0.2 1.39", "137 InGaSn 1.011 1.67 0.3 0.96", "138 In2Ga 0.967 2.89 1.3 0.37", "139 InGaSn 0.983 2.09 0.3 0.94", "140 InSn2 0.974 2.33 0.5 1.27", "141 In3 0.974 1.96 1.4 0.02", "142 In2Sn 0.974 1.92 1.8 0.25", "143 In2Sn 1.049 1.44 0.2 0.80", "144 InSn2 0.992 1.77 0.5 0.88", "145 GaSn2 0.984 1.92 0.2 1.08", "146 In2Ga 1.029 1.53 0.4 0.64", "147 In4 0.975 2.10 0.6 0.86", "148 In2GaSn 0.980 1.96 0.5 0.67", "149 In3 0.971 2.65 0.3 0.91", "150 In2Sn 1.022 1.57 0.3 0.75", "151 In2Sn 1.054 1.46 0.3 0.80", "152 In4 0.990 1.75 0.8 0.47", "153 InGa2 0.995 1.77 0.2 0.84", "154 InSn3 1.017 1.52 0.6 1.87"], "mean_eV": 0.89, "standard_deviation_eV": 0.4, "mean_by_metals_eV": {"In3": "0.59 at 13 sites", "InGa2": "0.67 at 3 sites", "In2Ga": "0.71 at 12 sites", "In2Sn": "0.73 at 10 sites", "In2GaSn": "0.84 at 7 sites", "In4": "1.00 at 14 sites", "GaSn2": "1.03 at 3 sites", "InSn2": "1.03 at 4 sites", "InGaSn": "1.04 at 9 sites", "In3Sn": "1.18 at 9 sites", "In3Ga": "1.21 at 4 sites"}}, "O_on_which_no_minimum_was_kept": {"In2Ga": 1, "In3Sn": 1}, "cell's_gap_eV": {"r²SCAN": 1.25, "HSE06": 2.23, "DD-PBE0": 2.96, "HISS": 3.17, "HSE06, relaxed": 2.31}, "lowest_at_charge_+1": [{"site": "O 67 (In3)", "its_metals_in_the_perfect_film_(and_how_many_O_each_has)": "In at 2.08 Å (5 O), In at 2.10 Å (6 O), In at 2.20 Å (5 O)", "hydrogen_is": "a hydroxyl", "hydrogen": [{"nearest_O_Å": 0.978, "next_O_Å": 2.08, "between_those_O_Å": 2.84, "nearest_O's_metals": "In at 2.22 Å (6 O), In at 2.25 Å (6 O), In at 2.37 Å (5 O)", "Bader_charge_e": 0.62}], "H's_wavenumbers_cm⁻¹": [3534, 952, 710], "film's_change": {"furthest_move": "O by 0.26 Å"}, "atoms_within_3.5_Å_xyz": "H 0.00 0.00 0.00; O 0.08 0.94 -0.28; O 1.06 -1.73 -0.50; O 0.18 -1.31 2.31; In -0.17 1.02 -2.51; In 1.68 2.00 0.82; In 2.68 -0.49 -0.85; O -0.81 -1.05 -2.61; In -1.68 2.51 0.00; O 2.71 0.21 1.31; Ga 0.47 -2.35 -2.20; O 1.88 0.51 -2.66; In 0.89 -2.93 1.26; O -2.16 1.75 -1.88; O 0.91 1.75 2.74", "formation_energy_eV": {"r²SCAN": -1.65, "HSE06": -1.48, "DD-PBE0": -1.16, "HISS": -1.13, "HSE06, relaxed": -1.43}}, {"site": "O 141 (In3)", "its_metals_in_the_perfect_film_(and_how_many_O_each_has)": "In at 2.06 Å (6 O), In at 2.07 Å (5 O), In at 2.15 Å (5 O)", "hydrogen_is": "a hydroxyl", "hydrogen": [{"nearest_O_Å": 0.974, "next_O_Å": 1.96, "between_those_O_Å": 2.91, "nearest_O's_metals": "In at 2.11 Å (6 O), In at 2.15 Å (5 O)", "Bader_charge_e": 0.59}], "H's_wavenumbers_cm⁻¹": [3538, 913, 779], "film's_change": {"furthest_move": "In by 1.38 Å", "move_over_0.5_Å": "1 In and 1 O", "bonds_broken": "1 In–O", "bonds_made": "2 In–O"}, "atoms_within_3.5_Å_xyz": "H 0.00 0.00 0.00; O 0.87 -0.35 -0.28; O -1.61 0.44 1.03; O -1.29 0.64 -2.07; In 1.90 -0.83 1.54; O 0.15 2.61 0.29; In -2.60 -0.23 -0.67; In -0.29 1.66 2.12; O 0.31 -2.15 1.62; Ga -0.61 2.27 -1.40; In 2.25 0.62 -1.54; In -0.18 -3.07 -0.26; O -2.05 -2.29 -0.88; O 1.43 0.70 2.80; O 1.05 2.20 -2.23; O 0.27 -2.47 -2.36", "formation_energy_eV": {"r²SCAN": -1.63, "HSE06": -1.46, "DD-PBE0": -1.15, "HISS": -1.14, "HSE06, relaxed": -1.38}}, {"site": "O 67 (In3)", "its_metals_in_the_perfect_film_(and_how_many_O_each_has)": "In at 2.08 Å (5 O), In at 2.10 Å (6 O), In at 2.20 Å (5 O)", "hydrogen_is": "a hydroxyl", "hydrogen": [{"nearest_O_Å": 0.985, "next_O_Å": 1.93, "between_those_O_Å": 2.76, "nearest_O's_metals": "In at 2.18 Å (5 O), In at 2.24 Å (6 O), In at 2.38 Å (5 O)", "Bader_charge_e": 0.63}], "H's_wavenumbers_cm⁻¹": [3394, 1026, 755], "film's_change": {"furthest_move": "Ga by 0.67 Å", "move_over_0.5_Å": "1 Ga and 1 O", "bonds_broken": "1 Ga–O", "bonds_made": "1 In–O"}, "atoms_within_3.5_Å_xyz": "H 0.00 0.00 0.00; O 0.01 0.96 -0.22; O 0.96 -1.62 -0.44; In -0.23 1.02 -2.45; In 1.56 2.00 0.90; O 0.18 -1.35 2.39; In 2.68 -0.50 -0.81; O -0.91 -1.03 -2.55; O 2.68 0.25 1.33; In -1.74 2.56 0.04; Ga 0.38 -2.32 -2.11; O 1.82 0.53 -2.60; In 0.93 -2.93 1.27; O -2.20 1.78 -1.83; O 0.84 1.74 2.82", "formation_energy_eV": {"r²SCAN": -1.6, "HSE06": -1.46, "DD-PBE0": -1.15, "HISS": -1.16, "HSE06, relaxed": -1.41}}, {"site": "O 113 (In3)", "its_metals_in_the_perfect_film_(and_how_many_O_each_has)": "In at 2.02 Å (4 O), In at 2.12 Å (6 O), In at 2.29 Å (5 O)", "hydrogen_is": "a hydroxyl", "hydrogen": [{"nearest_O_Å": 1.0, "next_O_Å": 1.6, "between_those_O_Å": 2.6, "nearest_O's_metals": "In at 2.11 Å (5 O), In at 2.21 Å (6 O)", "Bader_charge_e": 0.6}], "H's_wavenumbers_cm⁻¹": [2966, 1303, 938], "film's_change": {"furthest_move": "O by 0.63 Å", "move_over_0.5_Å": "2 O and 1 In", "bonds_broken": "1 In–O and 1 Sn–O", "bonds_made": "1 In–O"}, "atoms_within_3.5_Å_xyz": "H 0.00 0.00 0.00; O 0.36 -0.55 -0.75; O -0.45 1.09 1.09; Ga -0.39 2.32 -0.36; In 1.71 -1.73 0.35; O -1.91 1.24 -0.96; In -1.30 -0.48 -2.22; In 1.54 1.49 1.81; In -2.55 0.64 1.29; O 1.79 -0.59 2.25; O 0.00 -2.84 0.77; O 0.79 2.31 -1.79; In -1.95 -2.80 -0.05; O 2.96 1.75 0.08", "formation_energy_eV": {"r²SCAN": -1.5, "HSE06": -1.46, "DD-PBE0": -1.14, "HISS": -1.23, "HSE06, relaxed": -1.38}}], "lowest_H⁻_at_charge_−1,_from_156_starts": [{"hydrogen_is": "H on metal", "hydrogen": [{"nearest_O_Å": 2.428, "its_metals": "In at 1.80 Å (4 O), In at 1.89 Å (5 O)", "Bader_charge_e": -0.41}], "H's_wavenumbers_cm⁻¹": [1697, 1024, 572], "film's_change": {"furthest_move": "O by 0.56 Å", "move_over_0.5_Å": "1 O"}, "atoms_within_3.5_Å_xyz": "H 0.00 0.00 0.00; In 0.32 -0.27 1.75; In -1.32 1.11 -0.77; O -0.59 -0.12 -2.35; O -2.28 0.15 1.06; O 1.14 -2.35 -0.27; O 0.83 2.27 -1.08; In -0.16 -2.05 -1.91; O 0.76 1.89 1.97; O 2.43 -0.53 1.42; O 2.61 -0.15 -1.66; O -0.28 -2.27 2.13; O -1.54 3.00 0.14; Sn 3.04 -1.58 -0.29", "formation_energy_eV": {"r²SCAN": 0.97, "HSE06": 0.79, "DD-PBE0": 0.46, "HISS": 0.31, "HSE06, relaxed": 0.74}}, {"hydrogen_is": "H on metal", "hydrogen": [{"nearest_O_Å": 2.558, "its_metals": "In at 1.72 Å (4 O)", "Bader_charge_e": -0.32}], "H's_wavenumbers_cm⁻¹": [1756, 561, 392], "film's_change": {"furthest_move": "O by 0.57 Å", "move_over_0.5_Å": "1 O"}, "atoms_within_3.5_Å_xyz": "H 0.00 0.00 0.00; In -1.17 0.83 0.96; O 1.18 -1.27 -1.88; O 2.20 0.25 1.78; O -2.57 1.11 -0.67; O 0.89 2.83 0.49; O -0.36 0.05 3.06; In 2.20 0.42 -2.35; O -2.75 -0.29 1.81; O -1.39 0.23 -3.12", "formation_energy_eV": {"r²SCAN": 0.99, "HSE06": 0.78, "DD-PBE0": 0.44, "HISS": 0.29, "HSE06, relaxed": 0.72}}], "level_(+1/−1)_with_H⁻_alone_at_−1,_from_the_conduction_edge_eV": {"r²SCAN": 1.31, "HSE06": 1.13, "DD-PBE0": 0.8, "HISS": 0.76, "HSE06, relaxed": 1.07}, "methods_agree_on_its_sign": true, "lowest_hydroxyls_beside_two_trapped_electrons_at_charge_−1,_from_352_starts": [{"hydrogen_is": "a hydroxyl", "hydrogen": [{"nearest_O_Å": 1.015, "next_O_Å": 1.52, "between_those_O_Å": 2.54, "nearest_O's_metals": "Ga at 1.98 Å (5 O), In at 2.16 Å (6 O), In at 2.60 Å (5 O)", "Bader_charge_e": 0.62}], "trapped_electrons": {"of_the_highest_filled_level": "In with 3 O has 21% (and gains 0.74 e), In with 5 O has 13% (and gains 0.40 e)", "closest_of_those_metals": "In–In at 2.77 Å, against 3.74 in the perfect film"}, "H's_wavenumbers_cm⁻¹": [2695, 1270, 1069], "film's_change": {"furthest_move": "O by 1.97 Å", "move_over_0.5_Å": "10 O, 3 In, 1 Ga and 2 Sn", "bonds_broken": "9 In–O, 1 Ga–O and 2 Sn–O", "bonds_made": "7 In–O, 1 Ga–O and 1 Sn–O"}, "atoms_within_3.5_Å_xyz": "H 0.00 0.00 0.00; O 0.86 0.03 -0.53; O -1.23 -0.12 0.90; Ga 0.38 0.69 -2.34; O -0.14 -2.68 -0.22; Sn -0.63 -1.98 1.73; In 2.10 0.17 1.75; In 1.46 -1.85 -1.41; In -2.67 0.24 -0.88; O -1.39 -0.09 -2.56; O 0.33 2.47 -1.55; O 1.24 -1.57 2.25; O 1.78 2.13 1.32; In -2.11 1.79 1.79; Ga 1.80 2.75 -0.42; O 1.67 -0.49 -3.02; O -2.56 2.37 -0.24", "formation_energy_eV": {"r²SCAN": -0.1, "HSE06": -0.43, "DD-PBE0": -0.75, "HISS": -0.87, "HSE06, relaxed": -0.47}, "notes": ["The film doesn't go back once this form is undone, but in r²SCAN stays 0.74 eV over where it began, which could hide a gain of its own."]}, {"hydrogen_is": "a hydroxyl", "hydrogen": [{"nearest_O_Å": 1.009, "next_O_Å": 1.54, "between_those_O_Å": 2.54, "nearest_O's_metals": "In at 2.16 Å (6 O), In at 2.18 Å (6 O)", "Bader_charge_e": 0.63}], "trapped_electrons": {"of_the_highest_filled_level": "Sn with 3 O has 30% (and gains 1.08 e)"}, "H's_wavenumbers_cm⁻¹": [2814, 1164, 992], "film's_change": {"furthest_move": "Sn by 2.19 Å", "move_over_0.5_Å": "1 Sn, 4 O and 1 Ga", "bonds_broken": "1 In–O, 1 Ga–O and 3 Sn–O", "bonds_made": "3 In–O and 1 Ga–O"}, "atoms_within_3.5_Å_xyz": "H 0.00 0.00 0.00; O -0.92 0.12 0.40; O 1.34 0.00 -0.76; In -2.27 0.37 -1.30; Ga 0.88 0.78 -2.43; In 2.48 0.10 1.19; In -1.69 1.90 1.35; O 1.64 -1.66 1.78; O -0.86 0.08 -2.83; O 0.14 -2.75 -1.28; In 1.98 -1.75 -1.72; O 2.26 2.15 0.95; O 0.81 2.60 -1.82; O -2.09 2.57 -0.69; O -2.49 -1.85 -1.37", "formation_energy_eV": {"r²SCAN": 0.07, "HSE06": -0.09, "DD-PBE0": -0.41, "HISS": -0.4, "HSE06, relaxed": -0.15}, "notes": ["The film doesn't go back once this form is undone, but in r²SCAN stays 2.74 eV over where it began, which could hide a gain of its own."]}], "that_level_with_the_lower_of_H⁻_and_a_hydroxyl_beside_two_trapped_electrons_eV": {"r²SCAN": 0.78, "HSE06": 0.52, "DD-PBE0": 0.2, "HISS": 0.18, "HSE06, relaxed": 0.48}, "methods_agree_on_that_one's_sign": true, "notes": ["The defect was undone at 30 minima of charge +1, and the film gained under 0.05 eV at each."], "run_times": ["rough r²SCAN relaxations of a search, in our DFT code, 169 runs (155 to 156 atoms): 55 to 2,272 s each on 4 vCPUs (AMD EPYC, Intel Xeon).", "r²SCAN single points at the search's sites, with the search for lower states, in our DFT code, 5 runs (156 atoms): 14 to 129 s each on one H100.", "r²SCAN relaxation and single point, in our DFT code, 13 runs (155 to 156 atoms): 180 to 380 s each on 8 vCPUs (AMD EPYC, Intel Xeon).", "single points in HSE06, DD-PBE0, HISS, with the search for lower states, in our DFT code, 22 runs (155 to 156 atoms): 38 to 63 s each on one H100.", "HSE06 relaxation and single point, in our DFT code, 11 runs (155 to 156 atoms): 23 to 34 s each on one H100.", "single points in r²SCAN, HSE06, DD-PBE0, HISS, with the search for lower states, in our DFT code (155 atoms): 131 s on one H100.", "single points in HSE06, with the search for lower states, in our DFT code (155 atoms): 38 s on one H100.", "the whole cell's rough r²SCAN force constants, by finite differences, in our DFT code, 17 runs (156 atoms): 125 to 177 s each on one H100.", "r²SCAN saddle search and single point, in our DFT code, 11 runs (156 atoms): 157 to 469 s each on 8 vCPUs (AMD EPYC, Intel Xeon).", "HSE06 saddle search and single point, in our DFT code, 11 runs (156 atoms): 30 to 37 s each on one H100.", "the molecule H₂ in each method, in our DFT code (2 atoms): 42 s on one H200.", "r²SCAN force constants by finite differences, in our DFT code, 10 runs (156 atoms): 213 to 689 s each on 8 vCPUs (AMD EPYC, Intel Xeon)."]}